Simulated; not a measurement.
{"formula": "Ca4P6O19", "space_group": "P-1", "property": "point defect", "of": {"defect": "S on O's site", "site": ["O", "2i", 0.1792, 0.9681, 0.4417]}, "method": {"name": "r²SCAN supercell at one k-point, searched from several starting structures in PBEsol, relaxed in VASP, given its energies by single points in our DFT code, corrected for its size, and set against HSE06's band edges", "program": "VASP 6.6.1 for the supercells' structures, with our DFT code for their energies, our DFT code for the band edges and the permittivity, and pydefect 0.10.1 for the correction", "known_error": "This sort of defect wasn't checked systematically, but donors' levels deeper than 0.1 eV were 0.4 eV from measured ones on average, and anion vacancies' 0.6 eV; formation energies were 0.5 eV off for Schottky and Frenkel pairs, nearly all in halides, and a like calculation of neutral oxygen vacancies was 0.8 eV off. All those tests but the oxygen vacancies' had VASP's energies for the supercells, and not our DFT code's. The cells weren't relaxed again in our DFT code, which would usually change the energies only slightly. A capture's relaxation and emission peak are more sensitive to that."}, "notes": ["Charges from +2 to −2 were calculated, in a supercell of 116 atoms whose images lie 11.3 Å apart. There, at one mean-value k-point, away from Γ, VASP relaxed 19 defect structures with PBEsol, and then, with r²SCAN, the best at each charge that the defect held. A relaxation stops, often at its first step in the second functional, once it is predicted to gain under 4 meV more in the first or 8 meV in the second, and that gain is counted. One that runs out of steps may have up to 50 meV left. The size correction (after Kumagai and Oba) uses a static permittivity of 6.1 to 10.7 by axis. Of three sites it is on the one that is lowest at a charge of 0, by 0.01 and 0.29 eV in PBEsol. Its other charges were started only there, and on another site its levels may differ. Of the 19 sites that O has, only three were calculated.", "The remaining notes are on the crystal's structure and ground state.", "The gap in r²SCAN is typically 20 to 30% too narrow, by our tests."], "structure": {"cell": {"a": 6.872, "b": 9.173, "c": 12.82, "alpha": 109.59, "beta": 99.91, "gamma": 91.63}, "sites": [["Ca", "2i", 0.0264, 0.1837, 0.1478], ["Ca", "2i", 0.0986, 0.6484, 0.3338], ["Ca", "2i", 0.1878, 0.0094, 0.6348], ["Ca", "2i", 0.3537, 0.8716, 0.1223], ["P", "2i", 0.125, 0.1875, 0.88], ["P", "2i", 0.2049, 0.6307, 0.6212], ["P", "2i", 0.2728, 0.0526, 0.3754], ["P", "2i", 0.2857, 0.4621, 0.0923], ["P", "2i", 0.3733, 0.3314, 0.5833], ["P", "2i", 0.465, 0.759, 0.8496], ["O", "2i", 0.0023, 0.1172, 0.9436], ["O", "2i", 0.0061, 0.7753, 0.2126], ["O", "2i", 0.0496, 0.5941, 0.6795], ["O", "2i", 0.1113, 0.0958, 0.2973], ["O", "2i", 0.1286, 0.4324, 0.1523], ["O", "2i", 0.1601, 0.7245, 0.5462], ["O", "2i", 0.1792, 0.9681, 0.4417], ["O", "2i", 0.2197, 0.2677, 0.6307], ["O", "2i", 0.2404, 0.35, 0.9652], ["O", "2i", 0.2891, 0.0892, 0.8369], ["O", "2i", 0.2887, 0.477, 0.5504], ["O", "2i", 0.3066, 0.8138, 0.9163], ["O", "2i", 0.3355, 0.6204, 0.0943], ["O", "2i", 0.3502, 0.1336, 0.1202], ["O", "2i", 0.3892, 0.2156, 0.4635], ["O", "2i", 0.3902, 0.7255, 0.7181], ["O", "2i", 0.4241, 0.6185, 0.3492], ["O", "2i", 0.4378, 0.9725, 0.3201], ["O", "2i", 0.4901, 0.4047, 0.1422]], "relaxed_in": "r²SCAN", "starting_structure": "a calculated one from the Materials Project"}, "values": {"host_band_gap_eV": 7.43, "stable_charges": [2, 1, 0, -2], "transition_levels": [{"charges": "+2/+1", "above_valence_band_eV": 1.01, "below_conduction_band_eV": 6.43}, {"charges": "+1/0", "above_valence_band_eV": 1.41, "below_conduction_band_eV": 6.03}, {"charges": "0/-2", "above_valence_band_eV": 4.61, "below_conduction_band_eV": 2.82}], "formation_energy_with_fermi_level_at_valence_band_top_eV": {"+2": null, "+1": -0.54, "0": 0.87, "-2": null}, "formation_energy_with_fermi_level_in_mid_gap_eV": 0.87, "growth_for_these_energies": {"favours_the_defect": "most", "chemical_potentials_from_elements_at_0_K_eV": {"S": -0.03, "O": -2.9}, "in_equilibrium_with": ["solid Ca₂P₂O₇", "solid CaP₂O₆", "solid P₄S₁₀ from the Materials Project"]}, "unpaired_electrons": {"+2": null, "+1": 1, "0": 0, "-2": 0}, "capture_of_a_carrier": {"charge_before": 1, "captures": "electron", "zero_phonon_line_eV": 6.03, "relaxation_energy_eV": 1.22, "mean_phonon_energy_meV": 70, "huang_rhys_factor": null, "classical_barrier_to_nonradiative_capture_eV": null, "emission_peak_if_radiative_eV": 4.81, "emission_width_at_300_K_eV": 0.73}}, "ground_state": {"method": "r²SCAN", "program": "our DFT code", "energy_above_hull_meV_per_atom": 1, "magnetic_order": "none"}, "notes_on_the_results": {"notes": ["Aligned by the mean electrostatic potential, HSE06's valence-band top lies 0.83 eV below r²SCAN's, and its conduction-band bottom 0.35 eV above r²SCAN's, whose gap is 6.26 eV with the supercell's settings. Unless it is said below, a deep level stays put while those edges move, so its depth changes by that edge's shift.", "The formation energies and levels are from single points in our DFT code with r²SCAN, at the same k-point, on the structures that VASP relaxed: the perfect cell's and the defect's at charges of +2, +1, 0, −1 and −2. The elements' energies are our DFT code's too, as the chemical potentials are. The structures, the spins, the orbitals that decide which states count and the relaxation that follows a capture are VASP's. So are r²SCAN's own gap and band edges above, and the energy by which the perfect crystal traps a carrier, which therefore compares only roughly with the energies here.", "The level (0/−2) takes more than one electron at once (negative U), and there the charge −1 lies 1.69 eV higher.", "At a charge of 0, it has 1 P at 1.98 Å and 3 Ca at 2.63 to 2.91 Å, where O had 1 P at 1.53 Å and 3 Ca at 2.37 to 2.78 Å, and lies 0.4 Å off the site. At a charge of +1, with one unpaired electron and 65% of the atoms' spin on one S, it has 1 P at 2.04 Å and 2 Ca at 2.72 to 2.87 Å, where O had 1 P at 1.53 Å and 2 Ca at 2.37 to 2.78 Å, and lies 0.5 Å off the site. At a charge of +2, it has 1 O at 1.72 Å, where O had 1 P at 1.53 Å (of which 1 P is now 2.14 Å away), and lies 1.0 Å off the site, and 2 O atoms have moved 0.8 to 1.1 Å towards the defect's site. At a charge of −2, it has 1 P at 1.97 Å and 2 Ca at 2.67 to 2.75 Å, where O had 1 P at 1.53 Å and 2 Ca at 2.37 to 2.78 Å, and 2 P atoms have moved 0.9 Å off their sites.", "At a charge of +1 the defect can capture an electron from the conduction-band bottom, which frees 6.03 eV. The atoms then move, by 3.0 amu^½ Å in mass-weighted distance, and give 1.22 eV to phonons, so the emission peaks at 4.81 eV. Of that relaxation, 0.45 eV is the correction for the cell's size, mostly for the ions' polarisation beyond it. The motion and its forces are only those within the cell. By the forces that set off that motion, the phonons' mean energy is 70 meV. That makes the band 0.68 eV wide at half its height in the cold, and 0.73 eV at 300 K. The classical barrier to capture and the Huang–Rhys factor are too sensitive to the small forces that were left on the initial structure to be given. Any error in HSE06's gap passes into these energies. Stiff modes rule the phonons' mean energy, so a Huang–Rhys factor made from it would be a lower bound. The electron is taken from its band's edge, though by this method it first traps itself in this crystal, by 2.26 eV, which would lower the zero-phonon line by as much. In our tests in GaN, this method's emission peaks were 0.15 to 0.9 eV too low.", "With the Fermi level at the valence-band top, the formation energy is 7.17 eV at a charge of −1. By these runs that charge is never stable.", "O₂ is taken as no richer than at 1000 K and 1 bar, and all else is at 0 K. With the Fermi level near enough to the valence-band top, or near enough to the conduction-band bottom, its energy is below zero, so it would form until it had pushed the Fermi level back. The supercell's shape and volume were held, and the strain around this S reaches its images, so the formation energies may be too high or too low.", "By this method, the last hole at a charge of +2 and +1 is bound hardly more deeply, if at all, than one that traps itself in the perfect crystal, which gains 1.32 eV with its self-interaction avoided. So it may belong or pass to the host, and those charges may not be stable. An electron that might trap itself beside it wasn't sought. Only the nearest neighbours are listed, so longer bonds may be left out. HSE06 often makes so wide a gap too narrow, by a few tenths of an eV or, in the widest, by over 2 eV, so levels may lie further from one edge or both than is given, and one just inside the true gap may be missed. The edges' error also passes into the formation energies of charged states, and of those with a shallow or localised carrier.", "At one or more charges, the potentials at the distant atoms, on which the correction for the supercell's size is aligned, disagree among themselves. So that correction is unusually uncertain there, and the values that it's likeliest to spoil aren't given.", "With two or more holes, this defect may have a lower structure than the search found, since the atoms around it can then bond or move in more ways than were tried. So the values that this is likeliest to change aren't given, and the others are for the structures that were found."]}, "run_times": {"this_property": ["Our DFT code, r²SCAN single point (58 atoms, 18 k-points): 13 s on 16 vCPUs (AMD EPYC).", "Our DFT code, HSE06 single point with band energies (58 atoms, 12 k-points, bands at 1 k-point): 4.4 min on 32 vCPUs (AMD EPYC).", "Our DFT code, r²SCAN single point with band energies (58 atoms, 36 k-points, bands at 4 k-points): 26 s on 16 vCPUs (AMD EPYC).", "Our DFT code, r²SCAN DFPT Γ-point phonons, permittivity and Born charges with their ground state (58 atoms, 18 k-points, further k-points of its own for the field's response): 5.6 min on 16 vCPUs (AMD EPYC).", "pydefect, finite-size charge corrections, 18 runs: 2 to 3 s each on 4 vCPUs (AMD EPYC), summing to 42 s.", "Our DFT code, r²SCAN single point, 6 runs (116 atoms, 1 k-point): from 67 s (charged cell) to 3.7 min (spin-polarised, charged cell) on 4 vCPUs (Intel Xeon), summing to 12 min.", "Its runs, timed or not, include those on the perfect crystal, and any on an element, but not those behind its hull of competing phases."]}}